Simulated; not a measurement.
{"formula": "RbPa2Br11", "space_group": "I4/mcm", "property": "relaxed structure and formation energy", "method": {"name": "r²SCAN+rVV10", "program": "dft", "known_error": "On compounds of Pa to Cm in our tests, with or without rVV10, it missed over 50 measured formation enthalpies by 0.07 to 0.08 eV per atom and 147 volumes by 2.2% on average. Its competing phases and elements may have used any of our builds. Put on one zero, their energies agreed within 0.13 meV per atom in nine of ten, but about one magnetic run in fifty ended in another state."}, "notes": ["The values with spin–orbit coupling rest on a further run, with no atom moved. All the others leave it out. With Pa to Cm we haven't tested the coupling's effect on the formation energy against measurement, and it can differ much between functionals and between programs.", "The hull is built from a list of measured and predicted phases of these elements, in the same method. Most of those were relaxed by a learned potential and then loosely by DFT, which in a few left the potential's cell as it was.", "In our tests the cohesive energies of Th to Cm missed by up to 1 eV per atom.", "A label such as Br1 counts that element's sites, in the structure's order.", "The formation energy is relative to bcc Rb, tetragonal Pa and solid Br₂.", "Our list of phases has no other structure of this formula, so none was compared.", "Few compounds of Pa have been made, so a missing competing phase is likelier than usual.", "Protactinium has no stable isotope, so this crystal is radioactive.", "Where empty 5f levels set the gap, that in r²SCAN+rVV10 can be far narrower than a hybrid functional's, and we haven't tested it against measurement.", "With spin–orbit coupling a gap in r²SCAN+rVV10 is usually too narrow, so it needn't be nearer the real one than the gap without."], "values": {"formation_energy_eV_per_atom": -1.598, "energy_above_hull_meV_per_atom": 58, "cohesive_energy_eV_per_atom": 3.8, "band_gap_eV": 2.22, "gap_is_direct": true, "least_direct_gap_eV": 2.22, "density_g_per_cm3": 3.96, "volume_Å3_per_atom": 42.76, "magnetic_order": "none", "formation_energy_with_spin_orbit_eV_per_atom": -1.608, "band_gap_with_spin_orbit_eV": 1.99, "least_direct_gap_with_spin_orbit_eV": 2.0, "dimensions_of_bonding": 3, "is_polar": false, "nearest_neighbours_Å": {"Pa–Br": 2.62, "Rb–Br": 3.58}, "neighbours": {"Rb": "8 Br at 3.58 Å", "Pa": "6 Br (1 at 2.62, 4 at 2.69 and 1 at 2.89 Å) [PaBr₆ octahedron, uneven bonds]", "Br1": "2 Pa at 2.89 Å (180° apart)", "Br2": "1 Pa at 2.62 Å", "Br3": "1 Pa at 2.69 Å and 1 Rb at 3.58 Å"}, "lowest_mixture_of_other_formulas": [{"formula": "RbPaBr6", "space_group": "C2/m", "share_of_atoms": 0.571, "formation_energy_eV_per_atom": -1.726, "structure_is_from": "Alexandria"}, {"formula": "PaBr5", "space_group": "P2_1/c", "share_of_atoms": 0.429, "formation_energy_eV_per_atom": -1.562, "structure_is_from": "the Materials Project"}], "energy_above_that_mixture_meV_per_atom": 58}, "structure": {"cell": {"a": 12.852, "c": 14.496}, "sites": [["Rb", "4a", 0, 0, 0.25], ["Pa", "8h", 0.1592, 0.6592, 0], ["Br", "4d", 0, 0.5, 0], ["Br", "8h", 0.3033, 0.8033, 0], ["Br", "32m", 0.0523, 0.2382, 0.3687]], "relaxed_in": "r²SCAN+rVV10", "before_relaxation": {"source": "a calculated one from the Alexandria database", "space_group": "Ibam", "cell": {"a": 13.303, "b": 13.343, "c": 15.017}, "sites": [["Rb", "4a", 0, 0, 0.25], ["Pa", "8j", 0.1569, 0.3476, 0], ["Br", "4d", 0.5, 0, 0], ["Br", "8j", 0.2016, 0.7092, 0], ["Br", "16k", 0.0541, 0.2479, 0.1278], ["Br", "16k", 0.2449, 0.0469, 0.3728]]}}, "notes_on_the_results": {"notes": ["DFT reaches this structure both by itself and after a learned potential has taken the relaxation's first steps. No distortion of lower symmetry was looked for, except any that an order of spins or orbitals brings, so the crystal may be unstable against one.", "The crystal's relaxation began in space group Ibam with 28 atoms in the primitive cell, and ended within 0.03 Å of the higher symmetry of space group I4/mcm.", "Through its 6 Br, Pa shares a corner with 1 Pa (Pa–Br–Pa 180°). That count leaves out Rb.", "No moments survive from a start with parallel spins.", "The band gap is direct, at a point near k = (0, 0, 0.17). Here k is in the reciprocal axes of the conventional cell."]}, "run_times": {"relaxation_and_ground_state": ["The learned potential PET-MAD, first guess at the structure, which DFT may not use (28 atoms): 17 s on 4 vCPUs (AMD EPYC).", "r²SCAN+rVV10 single point, 2 runs (28 atoms, 2×2×2 k-mesh, spin-polarised): 9 to 44 s each on 16 vCPUs.", "r²SCAN+rVV10 single point (28 atoms, 8 k-points): 11 s on 4 vCPUs (AMD EPYC).", "r²SCAN+rVV10 relaxation, 4 runs (28 atoms): from 11 s (8 k-points, 6 steps) to 27 s (2×2×2 k-mesh, 10 steps) on 16 vCPUs (AMD EPYC), summing to 68 s.", "r²SCAN+rVV10 single point with band energies, 3 runs (28 atoms, 2×2×2 k-mesh): from 8 s (bands at 10 k-points) to 78 s (bands at 15 k-points) on 16 vCPUs, summing to 1.7 min.", "r²SCAN+rVV10+SOC single point with band energies, 2 runs (28 atoms, 8 k-points): 18 s (bands at 10 k-points) and 21 s (with a search for the band edges over many further k-points) on 16 vCPUs (AMD EPYC).", "Together these used 72 vCPU-minutes."]}}